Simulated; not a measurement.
{"case": "La in place of Co at the interface of CoSi₂(001) on Si(001), sevenfold", "method": "The results below are calculated by density functional theory, and not measured. Each follows the name of its functional. The learned potential PET-MAD relaxed 126 starting structures. From its lowest, undistorted sites and displacements of the best, r²SCAN in our DFT code (PAW, 500 eV, Gaussian smearing of 0.1 eV) relaxed 15 to 0.02 eV/Å on a shifted 3×3 k-mesh, and gave the listed sites' values on 6×6. The slab has a dipole correction. Its two ends are held, at the distance that PET-MAD's relaxation or else the clean cell gave, unless r²SCAN's stress across it was over 0.3 GPa and so reset that. HSE06, also in our DFT code, ran on the whole cell at r²SCAN's structures. Its value is its difference from r²SCAN on 4×4, added to r²SCAN's. Taking that on 3×3 instead moves the energies and shifts that are given by up to 0.04 eV. For 3 of HSE06's sites our DFT code warned that a state with a gap or unpaired electrons might lie lower, which wasn't pursued. Band edges are the bulk crystal's in the same functional, placed in the cell by the potential at its atoms. For the lower density, only each region's lowest site, and any undistorted rival of a distorted one, were relaxed again by r²SCAN in a wider cell, with spin where they had it and values on 3×3. The meshes leave a change of under about 0.03 eV between the densities unresolved. A site has spin only where a moment is given. Nothing has spin–orbit coupling.", "check_against_measurements": "This method failed its check against measurements: r²SCAN missed 14 segregation and partition energies at silicides and germanides by 0.46 eV (root mean square), against 0.28 eV for guessing zero, though nearly all of those rest on one study each and about half weren't at equilibrium. Its shifts at the lowest site missed 22 measured changes in the effective barrier, mostly at unknown densities of dopant, by 0.26 eV, against 0.29 eV for guessing no change, and had the right sign for only 11 of the 15 that were 0.1 eV or more. No measurement tested the segregation energy from the semiconductor's interior, which site is lowest, the barriers themselves, or any value in HSE06 or at the lower density.", "numerical_checks": "In 24 cases at contacts, r²SCAN single points in VASP came within 0.08 eV of our DFT code's for one segregation energy each and any shift, and a finer k-mesh moved those by up to 0.04 eV. A longer search found no lower site for that energy but for a form of Se in Si that only a dense sheet can take. A slab thinner by a fifth moved four dopants' energies at one contact by up to 0.07 eV from the semiconductor's interior and 0.13 eV from the metal's.", "limits": "This is one ordered interface at 0 K, with one dopant atom in each cell. It has no steps, dislocations, vacancies, clusters or second phases, which can dominate a real sample, and nothing tests whether so much of the dopant would dissolve.", "interface": "Calculated figures here are r²SCAN's, unless another method is named. CoSi₂ (fluorite type, space group Fm-3m, with a = 5.32 Å before straining) is laid with its (001) face on Si(001), and its [1 0 0] direction along the semiconductor's [1 0 0]. The semiconductor has r²SCAN's own lattice, and the contact is strained to fit it, by +2.4% both along that direction and across it. That leaves it under a mean tension of 3.8 GPa, which a relaxed film lacks. That stress lowers a dopant's energy inside the contact by about 0.12 eV for each 5 Å³ that it adds, and does the opposite for one that shrinks the crystal. The Si ends in a plane of 4 Si, with 2 bonds between those atoms. The next plane has 4 Co, and the one over it 8 Si. The bonds from the semiconductor to the contact, up to 1.2 times the sum of the covalent radii, are 12 Si–Co of 2.31 to 2.33 Å and 4 Si–Si of 2.48 Å. Each Co atom at the interface has seven Si neighbours. The slab has 30 Å of the semiconductor under 14 Å of the contact. The contact's far face is held on the strained crystal's sites, and is bare. Hydrogen closes every bond of the semiconductor's far face. The learned potential PET-MAD searched over where each crystal ends and how the two lie, with single atoms of Co and Si added or removed, and r²SCAN relaxed 10 of its lowest structures. This one was picked for its whole plane of sevenfold Co, and lay about 0.1 J/m² over the lowest. Short anneals with that potential then found no lower arrangement of the same atoms. The search may have missed a lower structure, and kept only abrupt ones, so any mixing or further reaction of the two crystals is left out. The structure wasn't compared with a measured one.", "definitions": "The segregation energy is that of the cell with La on the lowest site found at the interface, less that with it on the lowest found in one side's interior, both in place of Co. It is negative where the dopant prefers the interface, which reaches from about 3.8 Å under the boundary to 3.8 Å over it. The boundary is the height at which Si, below, meets CoSi₂. The energies in sites count from that lowest site at the interface. Every cell is neutral and has one dopant, so in an interior too the dopants form a sheet. Its carriers can pass to the other side, 1 to 2 nm away, so that reference isn't a bulk crystal's at a set Fermi level. The shift is the doped cell's barrier for electrons less the clean cell's, from the electrostatic potential at the deep atoms of each side, so that it includes any band bending in the first 1 to 2 nm. The barrier for holes changes by as much the other way. A barrier lies between the Fermi level and a band edge of bulk Si, and is negative where the Fermi level is in that band. La was also tried in place of Si or as an interstitial, with DFT only where the potential put that near the lowest. Sites that replace different atoms are compared at the chemical potentials that the crystals Si and CoSi₂ set.", "warnings": ["In r²SCAN the fit leaves CoSi₂ under a mean tension of 3.8 GPa, which can move a misfitting dopant's energy there by tenths of an eV from a relaxed film's.", "Some of these results are doubtful; see the notes after them."], "dopant_density_in_1e14_per_cm2": 1.69, "segregation_energy_eV": {"from the interior of CoSi₂": {"r2SCAN": -5.19, "HSE06": -5.52}}, "electron_barrier_shift_eV": {"r2SCAN": -0.42, "HSE06": -0.49}, "lowest_site_at_the_interface": {"relaxed_in": "r2SCAN", "place": "the interface", "sort": "in place of Co", "height_over_the_boundary_A": -0.5, "neighbours": "12 Si at 2.73 to 3.30 Å and 4 Co at 2.97 to 3.49 Å", "replaces_atom": 101, "moved_off_that_site_A": 2.9}, "barriers_eV": {"r2SCAN": {"clean": {"for electrons": 0.49, "for holes": 0.28}, "doped": {"for electrons": 0.07, "for holes": 0.7}}, "HSE06": {"clean": {"for electrons": 0.68, "for holes": 0.47}, "doped": {"for electrons": 0.19, "for holes": 0.96}}}, "at_a_lower_density_in_r2SCAN": {"dopant_density_in_1e14_per_cm2": 0.84, "segregation_energy_eV": {"from the interior of CoSi₂": -5.19}, "electron_barrier_shift_eV": -0.22, "neighbours_at_the_interface": "12 Si at 2.89 to 3.28 Å and 4 Co at 2.96 to 3.44 Å"}, "over_all_sorts_of_site_in_r2SCAN": {"lowest_sort": {"at the interface": "as an interstitial", "inside CoSi₂": "in place of Si"}, "segregation_energy_eV": {"from the interior of CoSi₂": -4.92}, "electron_barrier_shift_eV": -0.38}, "sites": [{"relaxed_in": "r2SCAN", "place": "the interface", "sort": "as an interstitial", "height_over_the_boundary_A": -0.5, "neighbours": "12 Si at 2.75 to 3.23 Å and 5 Co at 2.99 to 3.56 Å", "counts_as_the_interface": true, "energy_eV": {"r2SCAN": -0.06, "HSE06": -0.01}, "electron_barrier_shift_eV": {"r2SCAN": -0.38, "HSE06": -0.43}}, {"relaxed_in": "r2SCAN", "place": "the interface", "sort": "in place of Co", "height_over_the_boundary_A": -0.5, "neighbours": "12 Si at 2.73 to 3.30 Å and 4 Co at 2.97 to 3.49 Å", "replaces_atom": 101, "moved_off_that_site_A": 2.9, "counts_as_the_interface": true, "energy_eV": {"r2SCAN": 0.0, "HSE06": 0.0}, "electron_barrier_shift_eV": {"r2SCAN": -0.42, "HSE06": -0.49}}, {"relaxed_in": "r2SCAN", "place": "the interior of CoSi₂", "sort": "in place of Co", "height_over_the_boundary_A": 7.7, "neighbours": "8 Si at 2.72 to 3.04 Å and 4 Co at 3.44 to 3.45 Å", "replaces_atom": 131, "moved_off_that_site_A": 0.6, "largest_move_of_another_atom_A": 0.6, "counts_as_the_interface": false, "energy_eV": {"r2SCAN": 5.2}}, {"relaxed_in": "r2SCAN", "place": "the interior of CoSi₂", "sort": "in place of Co", "height_over_the_boundary_A": 8.9, "neighbours": "8 Si at 2.68 to 3.04 Å and 5 Co at 3.40 to 3.79 Å", "replaces_atom": 134, "moved_off_that_site_A": 0.6, "largest_move_of_another_atom_A": 0.7, "counts_as_the_interface": false, "energy_eV": {"r2SCAN": 5.19, "HSE06": 5.52}}, {"relaxed_in": "r2SCAN", "place": "the interior of CoSi₂", "sort": "in place of Si", "height_over_the_boundary_A": 9.6, "neighbours": "4 Co at 2.47 to 2.57 Å and 6 Si at 2.85 to 2.94 Å", "replaces_atom": 142, "counts_as_the_interface": false, "energy_eV": {"r2SCAN": 4.86}}], "change_in_an_electrons_potential_energy": {"about": "In r²SCAN, with the dopant on that lowest site: the median over the other atoms in slices of 4 Å, against the deep atoms of Si.", "height_over_the_boundary_A": [-30, -26, -22, -18, -14, -10, -6, -2, 2, 6, 10, 14], "eV": [0.0, 0.0, 0.0, 0.0, 0.0, 0.0, -0.01, 0.08, 0.2, 0.39, 0.42, 0.42]}, "structures": {"about": "Cartesian positions in Å, both relaxed in r²SCAN. The doped one has the lowest site at the interface, and began from PET-MAD's relaxed structure. Atoms count from 1.", "cell": [[7.6993, 0.0, 0.0], [0.0, 7.6993, 0.0], [0.0, 0.0, 59.48]], "boundary_z": 38.18, "held_atoms": [1, 2, 9, 10, 17, 18, 25, 26, 33, 34, 35, 36, 37, 38, 39, 40, 146, 147, 148, 154, 155, 156, 162, 163, 164, 170, 171, 172], "clean": ["Si 1.599 5.771 7.873", "Si 1.946 7.696 9.159", "Si 3.868 3.846 10.517", "Si 3.832 5.771 11.877", "Si 5.757 1.921 13.237", "Si 5.760 3.846 14.598", "Si 7.685 7.695 15.959", "Si 7.686 1.921 17.321", "Si 1.598 1.921 7.873", "Si 1.947 3.846 9.159", "Si 3.867 7.696 10.517", "Si 3.832 1.921 11.877", "Si 5.757 5.771 13.238", "Si 5.760 7.696 14.598", "Si 7.686 3.845 15.959", "Si 7.686 5.770 17.320", "Si 5.449 5.771 7.873", "Si 5.796 7.695 9.159", "Si 0.018 3.846 10.518", "Si 7.681 5.771 11.877", "Si 1.907 1.921 13.237", "Si 1.911 3.846 14.598", "Si 3.836 7.695 15.959", "Si 3.837 1.921 17.321", "Si 5.449 1.921 7.873", "Si 5.797 3.846 9.158", "Si 0.018 7.695 10.518", "Si 7.681 1.921 11.877", "Si 1.907 5.771 13.238", "Si 1.911 7.696 14.598", "Si 3.836 3.845 15.959", "Si 3.837 5.770 17.320", "H 0.125 5.770 7.671", "H 2.165 5.771 6.500", "H 2.165 1.922 6.500", "H 0.125 1.922 7.671", "H 3.975 5.770 7.671", "H 6.015 5.771 6.500", "H 3.975 1.921 7.671", "H 6.015 1.921 6.500", "Si 1.912 5.770 18.681", "Si 1.913 7.694 20.043", "Si 3.838 3.846 21.404", "Si 3.840 5.770 22.767", "Si 5.765 1.920 24.123", "Si 5.766 3.842 25.487", "Si 7.691 7.698 26.848", "Si 7.692 1.920 28.217", "Si 1.918 5.770 29.559", "Si 1.920 7.683 30.931", "Si 3.845 3.857 32.292", "Si 1.912 1.920 18.682", "Si 1.913 3.846 20.042", "Si 3.838 7.694 21.404", "Si 3.840 1.920 22.763", "Si 5.765 5.770 24.129", "Si 5.766 7.697 25.487", "Si 7.691 3.841 26.848", "Si 7.692 5.770 28.201", "Si 1.918 1.920 29.581", "Si 1.920 3.857 30.931", "Si 3.845 7.683 32.292", "Si 5.762 5.770 18.681", "Si 5.763 7.694 20.043", "Si 7.688 3.846 21.404", "Si 7.689 5.770 22.767", "Si 1.915 1.920 24.123", "Si 1.916 3.842 25.487", "Si 3.841 7.699 26.848", "Si 3.843 1.920 28.217", "Si 5.768 5.770 29.559", "Si 5.769 7.682 30.931", "Si 7.694 3.857 32.292", "Si 5.762 1.921 18.682", "Si 5.763 3.846 20.043", "Si 7.688 7.694 21.404", "Si 7.689 1.920 22.763", "Si 1.915 5.770 24.128", "Si 1.916 7.697 25.487", "Si 3.842 3.841 26.848", "Si 3.843 5.770 28.201", "Si 5.768 1.920 29.581", "Si 5.769 3.857 30.931", "Si 7.694 7.683 32.292", "Si 3.846 5.770 33.680", "Si 5.771 1.920 34.978", "Si 5.773 3.821 36.381", "Si 7.698 0.709 37.637", "Si 3.846 1.920 33.625", "Si 5.771 5.770 35.058", "Si 5.773 0.019 36.381", "Si 7.698 3.131 37.637", "Si 7.696 5.770 33.680", "Si 1.921 1.920 34.978", "Si 1.923 3.821 36.381", "Si 3.848 0.709 37.637", "Si 7.696 1.920 33.625", "Si 1.921 5.770 35.058", "Si 1.923 0.019 36.381", "Si 3.848 3.131 37.637", "Co 5.773 3.785 38.724", "Si 7.698 3.821 40.020", "Si 5.776 5.769 39.961", "Co 3.849 1.920 41.366", "Si 5.774 1.919 42.620", "Si 3.850 3.871 42.597", "Co 1.926 7.679 43.889", "Co 5.773 0.054 38.724", "Si 7.698 0.018 40.020", "Si 5.774 1.920 40.096", "Co 3.851 5.769 41.255", "Si 5.775 5.769 42.556", "Si 3.850 7.667 42.597", "Co 1.926 3.858 43.888", "Co 1.924 3.786 38.724", "Si 3.849 3.821 40.020", "Si 1.926 5.769 39.961", "Co 7.699 1.919 41.366", "Si 1.925 1.919 42.620", "Si 7.700 3.871 42.597", "Co 5.775 7.679 43.889", "Co 1.924 0.054 38.724", "Si 3.849 0.018 40.020", "Si 1.925 1.920 40.096", "Co 7.700 5.769 41.256", "Si 1.926 5.769 42.556", "Si 7.700 7.667 42.597", "Co 5.775 3.858 43.888", "Si 3.850 -0.003 45.192", "Si 1.925 1.919 45.200", "Co 7.700 5.769 46.493", "Si 3.850 3.841 45.192", "Si 1.925 5.769 45.202", "Co 7.700 1.919 46.500", "Si 7.700 -0.003 45.192", "Si 5.775 1.919 45.200", "Co 3.850 5.769 46.493", "Si 7.700 3.841 45.192", "Si 5.775 5.769 45.202", "Co 3.850 1.919 46.500", "Si 1.925 5.768 47.794", "Si 7.699 7.688 47.800", "Co 5.775 3.844 49.102", "Si 7.699 3.842 50.396", "Si 5.774 5.768 50.394", "Co 3.849 1.918 51.686", "Si 5.774 1.919 52.980", "Si 3.849 3.843 52.980", "Si 1.925 1.919 47.794", "Si 7.699 3.849 47.800", "Co 5.775 7.693 49.102", "Si 7.699 7.694 50.396", "Si 5.774 1.919 50.393", "Co 3.849 5.768 51.686", "Si 5.774 5.768 52.980", "Si 3.849 7.693 52.980", "Si 5.775 5.768 47.794", "Si 3.850 7.688 47.800", "Co 1.925 3.844 49.102", "Si 3.850 3.842 50.396", "Si 1.924 5.768 50.394", "Co 0.000 1.918 51.686", "Si 1.924 1.919 52.980", "Si 0.000 3.843 52.980", "Si 5.775 1.919 47.795", "Si 3.850 3.849 47.800", "Co 1.925 7.693 49.102", "Si 3.850 7.694 50.396", "Si 1.924 1.919 50.393", "Co 0.000 5.768 51.686", "Si 1.924 5.768 52.980", "Si 0.000 7.693 52.980"], "doped": ["Si 1.599 5.771 7.807", "Si 1.946 7.696 9.092", "Si 3.868 3.844 10.453", "Si 3.833 5.768 11.814", "Si 5.759 1.917 13.175", "Si 5.763 3.841 14.538", "Si 7.688 7.690 15.900", "Si 7.690 1.915 17.263", "Si 1.598 1.921 7.807", "Si 1.947 3.846 9.093", "Si 3.867 7.694 10.453", "Si 3.833 1.919 11.814", "Si 5.759 5.767 13.176", "Si 5.763 7.692 14.538", "Si 7.688 3.840 15.900", "Si 7.690 5.765 17.262", "Si 5.449 5.771 7.807", "Si 5.796 7.695 9.092", "Si 0.018 3.844 10.453", "Si 7.683 5.768 11.814", "Si 1.909 1.917 13.175", "Si 1.913 3.841 14.538", "Si 3.839 7.690 15.900", "Si 3.840 1.915 17.263", "Si 5.449 1.921 7.807", "Si 5.797 3.846 9.092", "Si 0.018 7.693 10.453", "Si 7.683 1.919 11.814", "Si 1.909 5.767 13.176", "Si 1.913 7.692 14.538", "Si 3.839 3.840 15.900", "Si 3.840 5.765 17.262", "H 0.125 5.770 7.605", "H 2.165 5.771 6.434", "H 2.165 1.922 6.434", "H 0.125 1.922 7.605", "H 3.975 5.770 7.605", "H 6.015 5.771 6.434", "H 3.975 1.921 7.605", "H 6.015 1.921 6.434", "Si 1.916 5.763 18.624", "Si 1.918 7.687 19.987", "Si 3.843 3.838 21.350", "Si 3.845 5.762 22.715", "Si 5.770 1.910 24.070", "Si 5.772 3.830 25.436", "Si 7.697 7.689 26.800", "Si 7.700 1.910 28.174", "Si 1.925 5.754 29.503", "Si 1.928 7.658 30.881", "Si 3.849 3.844 32.248", "Si 1.916 1.914 18.626", "Si 1.918 3.839 19.987", "Si 3.843 7.685 21.349", "Si 3.845 1.911 22.709", "Si 5.771 5.761 24.079", "Si 5.772 7.689 25.438", "Si 7.698 3.827 26.797", "Si 7.699 5.757 28.147", "Si 1.925 1.908 29.544", "Si 1.922 3.853 30.889", "Si 3.857 7.662 32.237", "Si 5.766 5.763 18.624", "Si 5.768 7.687 19.987", "Si 7.693 3.839 21.350", "Si 7.695 5.762 22.715", "Si 1.921 1.910 24.070", "Si 1.924 3.831 25.436", "Si 3.848 7.691 26.801", "Si 3.850 1.911 28.176", "Si 5.776 5.757 29.507", "Si 5.783 7.665 30.881", "Si 7.701 3.855 32.259", "Si 5.766 1.914 18.626", "Si 5.768 3.839 19.987", "Si 7.693 7.685 21.349", "Si 7.695 1.912 22.709", "Si 1.921 5.761 24.078", "Si 1.923 7.689 25.438", "Si 3.849 3.828 26.798", "Si 3.851 5.758 28.149", "Si 5.777 1.911 29.541", "Si 5.778 3.852 30.891", "Si 7.707 7.664 32.246", "Si 3.848 5.758 33.646", "Si 5.778 1.879 34.876", "Si 5.773 3.721 36.311", "Si 7.679 0.842 37.626", "Si 3.838 1.897 33.561", "Si 5.761 5.763 35.041", "Si 5.688 0.068 36.376", "Si 7.750 3.046 37.559", "Si 7.705 5.769 33.664", "Si 1.929 1.907 34.931", "Si 2.035 3.785 36.346", "Si 3.856 0.837 37.692", "Si 7.718 1.904 33.567", "Si 1.944 5.780 35.043", "Si 1.996 0.069 36.398", "Si 3.944 3.203 37.665", "La 7.639 5.774 37.663", "Si 7.765 3.760 40.018", "Si 5.708 5.943 40.024", "Co 3.858 1.944 41.370", "Si 5.773 1.919 42.645", "Si 3.842 3.880 42.631", "Co 1.912 7.679 43.861", "Co 5.761 0.119 38.709", "Si 7.723 0.085 40.053", "Si 5.762 1.915 40.107", "Co 3.859 5.759 41.248", "Si 5.787 5.777 42.568", "Si 3.849 7.679 42.610", "Co 1.910 3.875 43.882", "Co 1.961 3.808 38.662", "Si 3.829 3.817 40.023", "Si 1.989 5.801 39.914", "Co 7.680 1.950 41.358", "Si 1.917 1.931 42.619", "Si 7.687 3.893 42.611", "Co 5.775 7.676 43.893", "Co 1.922 0.120 38.693", "Si 3.815 0.037 40.034", "Si 1.933 1.954 40.079", "Co 7.677 5.755 41.153", "Si 1.901 5.773 42.524", "Si 7.688 7.669 42.593", "Co 5.770 3.872 43.895", "Si 3.838 -0.004 45.188", "Si 1.918 1.924 45.182", "Co 7.697 5.774 46.498", "Si 3.836 3.854 45.192", "Si 1.919 5.780 45.192", "Co 7.698 1.923 46.491", "Si 7.699 -0.004 45.193", "Si 5.771 1.922 45.195", "Co 3.844 5.776 46.500", "Si 7.697 3.852 45.194", "Si 5.771 5.777 45.207", "Co 3.841 1.923 46.488", "Si 1.921 5.773 47.796", "Si 7.698 7.698 47.803", "Co 5.771 3.845 49.095", "Si 7.697 3.843 50.396", "Si 5.774 5.770 50.402", "Co 3.849 1.918 51.686", "Si 5.774 1.919 52.980", "Si 3.850 3.843 52.980", "Si 1.919 1.920 47.793", "Si 7.698 3.849 47.801", "Co 5.772 7.697 49.100", "Si 7.697 7.694 50.395", "Si 5.773 1.922 50.401", "Co 3.849 5.768 51.686", "Si 5.774 5.768 52.980", "Si 3.850 7.693 52.980", "Si 5.772 5.773 47.797", "Si 3.846 7.700 47.801", "Co 1.922 3.844 49.098", "Si 3.847 3.843 50.395", "Si 1.924 5.770 50.403", "Co 0.000 1.918 51.686", "Si 1.924 1.919 52.980", "Si 0.000 3.843 52.980", "Si 5.770 1.918 47.792", "Si 3.844 3.850 47.800", "Co 1.923 7.697 49.101", "Si 3.847 7.694 50.395", "Si 1.924 1.921 50.403", "Co 0.000 5.768 51.686", "Si 1.924 5.768 52.980", "Si 0.000 7.693 52.980"]}, "notes_on_the_results": {"warnings": ["Inside CoSi₂, r²SCAN puts La 0.33 eV lower in place of Si, so the main value from there isn't counted from its lowest site."]}, "run_times": ["r²SCAN relaxation in our DFT code, 29 runs (172 to 344 atoms): 159 to 851 s each on 16 vCPUs (AMD EPYC).", "search of the dopant's sites with the learned potential PET-MAD (172 atoms): 823 s on 16 vCPUs (AMD EPYC).", "r²SCAN single point in our DFT code, 19 runs (2 to 344 atoms): 3 to 745 s each on 16 vCPUs (AMD EPYC).", "run in our DFT code that needed a larger machine, 3 runs (172 atoms): 363 to 458 s each on 32 vCPUs (AMD EPYC).", "HSE06 single point in our DFT code, 4 runs (172 to 173 atoms): 455 to 622 s each on 60 vCPUs (Intel Xeon).", "HSE06 single point in our DFT code, 4 runs (172 to 173 atoms): 307 to 387 s each on 32 vCPUs (AMD EPYC).", "HSE06 single point in our DFT code (2 atoms): 7 s on 16 vCPUs (AMD EPYC).", "HSE06 single point in our DFT code (3 atoms): 41 s on 16 vCPUs (AMD EPYC).", "r²SCAN band edges of a bulk crystal in our DFT code, 2 runs (2 atoms): 5 s each on 16 vCPUs (AMD EPYC).", "HSE06 band edges of a bulk crystal in our DFT code (2 atoms): 7 s on 16 vCPUs (AMD EPYC)."]}